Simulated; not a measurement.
{"formula": "BiI3", "space_group": "R-3", "property": "point defect", "of": {"defect": "F on I's site"}, "method": {"name": "HSE06 supercell at one k-point, with the atoms held where r²SCAN+rVV10 left them after a search in PBEsol, and corrected for its size", "program": "VASP 6.6.1, with our DFT code for the band gap and the permittivities, and pydefect 0.10.1 for the correction"}, "notes": ["Charges from +2 to −2 were calculated, in a supercell of 48 atoms whose images lie 13.5 Å apart. There, at one mean-value k-point, away from Γ, VASP relaxed 18 defect structures with PBEsol, and then, with r²SCAN+rVV10, the best at each charge that the defect held. A relaxation stops, often at its first step in the second functional, once it is predicted to gain under 4 meV more in the first or 8 meV in the second, and that gain is counted. One that runs out of steps may have up to 50 meV left. The size correction (after Kumagai and Oba) uses a static permittivity of 6.1 to 16.1 by axis.", "An electron that might trap itself beside it wasn't sought. Only the nearest neighbours are listed, so longer bonds may be left out.", "In such a compound of Bi, HSE06's gap may be too wide as well as too narrow, and the levels' depths err with it.", "The remaining notes are on the crystal's structure and ground state.", "Without spin–orbit coupling, the gap in r²SCAN+rVV10 of a compound of Pb, Bi or Po can be far wider than the real one, as it is in PbTe and Bi₂Te₃.", "With spin–orbit coupling a gap in r²SCAN+rVV10 is usually too narrow, so it needn't be nearer the real one than the gap without."], "values": {"host_band_gap_eV": 3.08, "stable_charges": [0, -2], "transition_levels": [{"charges": "0/-2", "above_valence_band_eV": 2.47, "below_conduction_band_eV": 0.61}]}, "structure": {"cell": {"a": 7.55, "c": 20.871}, "sites": [["Bi", "6c", 0, 0, 0.1666], ["I", "18f", 0.0033, 0.3353, 0.9198]], "relaxed_in": "r²SCAN+rVV10", "starting_structure": "a measured one from the Crystallography Open Database"}, "ground_state": {"method": "r²SCAN+rVV10", "program": "our DFT code", "energy_above_hull_meV_per_atom": 0, "magnetic_order": "none"}, "notes_on_the_results": {"notes": ["VASP then ran HSE06 on three of the defect's structures and on the perfect cell, with the atoms held. Those are the states that were stable in r²SCAN or might become so, and the hybrid hasn't tested any other charge. The valence-band top is the perfect cell's highest level, moved by r²SCAN's step from its k-point to the true top, and the gap of 3.1 eV is HSE06's by our DFT code. These values leave out spin–orbit coupling, which narrows the ground state's gap by 1.22 eV.", "As the Fermi level rises through the gap, the defect's charge goes from 0 to −2. (0/−2) lies 2.47 eV above the valence-band top and 0.61 eV below the conduction-band bottom. It takes more than one electron at once (negative U), and there the charge −1 lies 0.52 eV higher. No positive state was found to be stable in the gap.", "Counting from the valence-band top, the study from r²SCAN+rVV10's energies, in the same gap, has (0/−2) at 2.44 eV.", "At a charge of 0, it has 2 Bi at 2.32 Å, where I had 2 Bi at 3.09 Å, and lies 1.1 Å off the site. At a charge of −2, it has 1 Bi at 2.12 Å, where I had 2 Bi at 3.09 Å (of which 1 Bi is now 3.89 Å away), and lies 1.2 Å off the site, and one Bi atom has moved 1.0 Å towards the defect's site."], "on_the_method": {"known_error": "This sort of defect wasn't checked systematically, but donors' levels deeper than 0.1 eV were 0.3 eV from measured ones on average, and anion vacancies' 0.5 eV."}}, "run_times": {"this_property": ["Our DFT code, r²SCAN single point, 2 runs (8 atoms): 5 s (3×3×3 k-mesh) and 10 s (5×5×5 k-mesh) on 4 vCPUs (AMD EPYC).", "Our DFT code, r²SCAN single point with band energies, 3 runs (8 atoms, 3×3×3 k-mesh): from 9 s (bands at 25 k-points) to 12 s (bands at 52 k-points) on 4 vCPUs (AMD EPYC), summing to 32 s.", "Our DFT code, HSE06 single point with band energies (8 atoms, 3×3×3 k-mesh, bands at 4 k-points): 55 s on 16 vCPUs (AMD EPYC).", "Our DFT code, r²SCAN single point with band energies (8 atoms, 4×4×4 k-mesh, bands at 4 k-points): 13 s on 4 vCPUs (AMD EPYC).", "Our DFT code, r²SCAN DFPT Γ-point phonons, permittivity and Born charges with their ground state (8 atoms, 4×4×4 k-mesh, further k-points of its own for the field's response): 80 s on 4 vCPUs (AMD EPYC 9R45).", "pydefect, finite-size charge corrections, 20 runs: 2 to 4 s each on 4 vCPUs, summing to 49 s.", "Its runs, timed or not, include those on the perfect crystal, and the semilocal search for the defect's structures."]}}